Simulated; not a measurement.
{"formula": "Fe2IrBr8", "space_group": "Cm", "property": "effective masses", "method": {"name": "r²SCAN+U+rVV10 without spin–orbit coupling or phonons, as the bare bands' conductivity masses, averaged over each edge's carriers at 300 K", "program": "The DFT code and BoltzTraP2 26.3.1"}, "notes": ["A carrier's mass is the harmonic mean over directions.", "The distance to the next band is the least at one k-point, among the states within 0.1 eV of the edge.", "Spin–orbit coupling on its heavy atoms can change the masses markedly.", "The moments are held in their order, which a real crystal may have lost at 300 K. Another order, even of nearly the same energy, can halve or double a heavy mass.", "Values are capped at 50 mₑ. A heavier mass is only rough, and the interpolation's noise can make it far too light.", "These masses can depend strongly on the U, and with the same U two codes differed by a quarter in one of our tests. Real carriers in such a crystal may hop as small polarons, which are left out.", "The remaining notes are on the crystal's structure and ground state.", "In our tests on five chlorides and bromides, the gap in r²SCAN with a U was up to 1.5 eV too narrow.", "r²SCAN+U+rVV10 can choose the wrong magnetic order, or give one to a crystal that really has none.", "With a U, an order of the d orbitals can distort a crystal far more than it really does."], "caution": "Some of these results are doubtful; see the notes after them.", "structure": {"cell": {"a": 13.505, "b": 7.494, "c": 6.301, "beta": 90.12}, "sites": [["Fe", "2a", 0, 0, 0], ["Fe", "2a", 0.3238, 0, 0.8458], ["Ir", "2a", 0.1507, 0, 0.4201], ["Br", "2a", 0.3135, 0, 0.2345], ["Br", "2a", 0.4911, 0, 0.7457], ["Br", "2a", 0.8347, 0, 0.087], ["Br", "2a", 0.9902, 0, 0.6169], ["Br", "4b", 0.0843, 0.2401, 0.1793], ["Br", "4b", 0.2211, 0.2313, 0.6588]], "relaxed_in": "r²SCAN+U+rVV10 (U = 2.5 eV on Fe)", "starting_structure": "a calculated one from the Open Quantum Materials Database"}, "values": {"electron_mass_mₑ": "over 50", "electron_masses_by_direction_mₑ": {"along b": 29, "at 9° from the normal to the ab plane": "over 50", "at 9° from a": "over 50"}, "electron_density_of_states_mass_mₑ": 14, "effective_density_of_conduction_states_at_300_K_per_cm3": 1.3e+21, "distance_to_the_next_conduction_band_of_its_spin_eV": 0.14, "hole_mass_mₑ": 4.5, "hole_masses_by_direction_mₑ": {"along b": 2.4, "along c": 4.3, "along a": "over 50"}, "hole_density_of_states_mass_mₑ": 4.3, "effective_density_of_valence_states_at_300_K_per_cm3": 2.2e+20, "distance_to_the_next_valence_band_of_its_spin_eV": 0.03}, "ground_state": {"method": "r²SCAN+U+rVV10", "program": "dft", "energy_above_hull_meV_per_atom": 98, "magnetic_order": "antiferromagnetic"}, "notes_on_the_results": {"notes": ["Electrons: 29.4 mₑ along b, 300 at 9° from the normal to the ab plane and 1000 at 9° from a, with a harmonic mean of 78. Their density-of-states mass, with all bands and valleys, is 14.2 mₑ. At the edge's own wavevector, the next band of its spin lies 0.23 eV higher. Among the states within 0.1 eV of the edge, that vertical distance falls to about 0.14 eV.", "Holes: 2.36 mₑ along b, 4.26 along c and 77 along a, with a harmonic mean of 4.47. Their density-of-states mass, with all bands and valleys, is 4.27 mₑ. At the edge's own wavevector, the next band of its spin lies 0.05 eV lower. Among the states within 0.1 eV of the edge, that vertical distance falls to about 0.03 eV.", "HSE06 puts a band edge in another valley, so the masses may differ from these.", "The gap of these bands, 0.94 eV, is well under HSE06's, 1.63, but HSE06 can overstate the gaps of such compounds, so either may be the nearer.", "The magnetic cell is twice as large as the crystal's primitive cell. That folds the bands, so the next band can be the same one, brought from another wavevector.", "The remaining notes are on the crystal's structure and ground state.", "The crystal's relaxation began in space group C2/m with 11 atoms in the primitive cell, and didn't keep that symmetry."], "on_the_method": {"known_error": "We have no test on magnets or on bands as narrow as its electrons' and holes', whose masses depend strongly on the functional and the U, and whose real carriers often hop as small polarons."}}, "run_times": {"this_property": ["r²SCAN+U+rVV10 single point with band energies, 5 runs (22 atoms, 64 k-points, spin-polarised): from 55 s (bands at 28 k-points) to 3.9 min (bands at 320 k-points) on 16 vCPUs, summing to 13 min.", "BoltzTraP2, band interpolation and Boltzmann transport (22 atoms, 22 bands, 233 irreducible k-points): 4 s on 4 vCPUs (AMD EPYC).", "Together these used 3.5 vCPU-hours."]}}